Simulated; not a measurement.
{"formula": "RaRu2As2", "space_group": "I4/mmm", "property": "band gap", "method": {"name": "HSE06, without phonons or spin–orbit coupling, but for the values that name the coupling", "program": "dft", "known_error": "In our tests HSE06 closed several narrow gaps, of up to 0.3 eV, and an optical one of 0.75 eV. A zero can also be false where the real crystal has a lower symmetry."}, "notes": ["The remaining notes are on the crystal's structure and ground state.", "Nearly all the compounds of Ra from which the hull is built are copies of like elements' compounds, so a missing competing phase is likelier than usual."], "structure": {"cell": {"a": 4.176, "c": 12.795}, "sites": [["Ra", "2a", 0, 0, 0], ["Ru", "4d", 0, 0.5, 0.25], ["As", "4e", 0, 0, 0.3458]], "relaxed_in": "r²SCAN", "starting_structure": "a guess, made by putting other elements into another crystal's structure, with its cell estimated from like compounds, by learned potentials and a fit to DFT's volumes"}, "values": {"band_gap_eV": 0.0, "band_gap_with_spin_orbit_eV": 0.0}, "ground_state": {"method": "r²SCAN", "program": "dft", "energy_above_hull_meV_per_atom": 0, "band_gap_eV": 0.0, "band_gap_with_spin_orbit_eV": 0.0, "magnetic_order": "none"}, "notes_on_the_results": {"notes": ["When HSE06 is made self-consistent with spin–orbit coupling, there is still no gap."]}, "run_times": {"this_property": ["HSE06 single point with band energies (5 atoms, 147 k-points, bands at 4 k-points): 29 s on 16 vCPUs (Intel Xeon).", "r²SCAN+SOC single point with band energies (5 atoms, 243 k-points, with a search for the band edges over many further k-points): 20 s on 16 vCPUs (AMD EPYC).", "HSE06+SOC single point with band energies (5 atoms, 147 k-points, bands at 4 k-points): 70 min on 32 vCPUs (Intel Xeon).", "Together these used 37 vCPU-hours."]}}